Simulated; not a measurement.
{"formula": "K2Se", "space_group": "Pnma", "property": "relaxed structure and formation energy", "method": {"name": "r²SCAN+rVV10", "program": "dft"}, "notes": ["A learned potential took the relaxation's first steps, and DFT finished it. No distortion of lower symmetry was looked for, except any that an order of spins or orbitals brings, so the crystal may be unstable against one.", "The hull is built from a list of measured and predicted phases of these elements, in the same method. Most of those were relaxed by a learned potential and then loosely by DFT, which in a few left the potential's cell as it was.", "A label such as K1 counts that element's sites, in the structure's order.", "The formation energy is relative to bcc K and trigonal Se.", "The gap in r²SCAN+rVV10 is typically 20 to 30% too narrow, by our tests."], "structure": {"cell": {"a": 8.115, "b": 4.999, "c": 9.813}, "sites": [["K", "4c", 0.026, 0.25, 0.1759], ["K", "4c", 0.1506, 0.25, 0.573], ["Se", "4c", 0.2501, 0.25, 0.8868]], "relaxed_in": "r²SCAN+rVV10", "before_relaxation": {"source": "a guess, made by putting other elements into another crystal's structure, and relaxing or resizing it with learned potentials", "space_group": "Pnma", "cell": {"a": 8.218, "b": 5.028, "c": 9.836}, "sites": [["K", "4c", 0.0265, 0.25, 0.1749], ["K", "4c", 0.1494, 0.25, 0.573], ["Se", "4c", 0.2505, 0.25, 0.8875]]}}, "values": {"formation_energy_eV_per_atom": -1.289, "energy_above_hull_meV_per_atom": 0, "cohesive_energy_eV_per_atom": 2.8, "band_gap_eV": 2.54, "gap_is_direct": true, "least_direct_gap_eV": 2.54, "density_g_per_cm3": 2.62, "volume_Å3_per_atom": 33.17, "magnetic_order": "none", "dimensions_of_bonding": 3, "is_polar": false, "nearest_neighbours_Å": {"K–Se": 3.18}, "neighbours": {"K1": "5 Se (1 at 3.37, 2 at 3.41 and 2 at 3.72 Å) [KSe₅ square pyramid]", "K2": "4 Se (1 at 3.18, 2 at 3.20 and 1 at 3.27 Å) [KSe₄ tetrahedron, angles 98 to 119°]", "Se": "9 K at 3.18 to 3.72 Å"}, "shortest_distances_of_other_pairs_Å": {"K–K": 3.76}, "lowest_mixture_of_other_formulas": [{"formula": "K5Se3", "space_group": "I4/m", "share_of_atoms": 0.889, "formation_energy_eV_per_atom": -1.258, "structure_is_from": "the Materials Project"}, {"formula": "K", "share_of_atoms": 0.111}], "energy_above_that_mixture_meV_per_atom": -170}, "measured": ["Measured on K2Se (Fm-3m): cohesive energy 175 kcal/mol (298 K).", "Measured on K2Se (Fm-3m): cohesive energy 2.7 eV per atom (heats of formation).", "Measured on K2Se (Fm-3m): density 2.3 g/cm³.", "Measured on K2Se (phase not stated): density 2.29 g/cm³ (cubic).", "Measured on K2Se (Fm-3m): density 2.29 g/cm³.", "Measured on K2Se (CaF2 structure (C1), Fm-3m): formation enthalpy -373 kJ/mol (298 K).", "Measured on K2Se (Fm-3m): formation enthalpy -372.6 kJ/mol.", "Measured on K2Se (Fm-3m): volume 37.69 Å³/atom (diffraction)."], "notes_on_the_results": {"notes": ["Another structure of this formula, a measured one (COD 1011376) in space group Fm-3m, lies 4 meV per atom below the crystal, which counts as a tie, and its volume is about 12% larger.", "The relaxed crystal is itself among the listed phases, one built by analogy with a form of Cs₂Se.", "No moments survive from a start with parallel spins.", "The band gap is direct, at Γ."], "on_the_method": {"known_error": "On compounds with a large volume per atom in our tests, it missed measured formation enthalpies by 0.06 eV per atom and volumes by 1.7% on average. Its competing phases and elements may have used any of our builds. Put on one zero, their energies agreed within 0.13 meV per atom in nine of ten, but about one magnetic run in fifty ended in another state."}}, "run_times": {"relaxation_and_ground_state": ["The learned potential PET-MAD, first guess at the structure, which DFT may not use (12 atoms): 10 s on 4 vCPUs (AMD EPYC).", "r²SCAN+rVV10 single point, 2 runs (12 atoms): 17 s (24 k-points, spin-polarised) and 27 s (108 k-points) on 4 vCPUs (Intel Xeon).", "r²SCAN+rVV10 relaxation (12 atoms, 24 k-points, 4 steps): 15 s on 4 vCPUs (Intel Xeon).", "r²SCAN+rVV10 single point with band energies (12 atoms, 24 k-points, bands at 54 k-points): 9 s on 16 vCPUs (Intel Xeon).", "r²SCAN+rVV10 single point with band energies (12 atoms, 24 k-points, bands at 4 k-points): 14 s on 4 vCPUs (Intel Xeon).", "Together these used 7.9 vCPU-minutes."]}}